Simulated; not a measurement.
{"formula": "WMoS4", "space_group": "Amm2", "property": "point defect", "of": {"defect": "W on Mo's site"}, "method": {"name": "r²SCAN+rVV10 supercell at one k-point, searched from several starting structures in PBEsol, corrected for its size, and set against HSE06's band edges", "program": "VASP 6.6.1, with our DFT code for the band edges and the permittivity, and pydefect 0.10.1 for the correction", "known_error": "This sort of defect wasn't checked systematically, but donors' levels deeper than 0.1 eV were 0.4 eV from measured ones on average, and anion vacancies' 0.6 eV; formation energies were 0.5 eV off for Schottky and Frenkel pairs, nearly all in halides, and a like calculation of neutral oxygen vacancies was 0.8 eV off."}, "notes": ["Charges from +2 to −2 were calculated, in a supercell of 54 atoms whose images lie 9.5 Å apart. There, at one mean-value k-point, away from Γ, VASP relaxed twelve defect structures with PBEsol, and then, with r²SCAN+rVV10, the best at each charge that the defect held. A relaxation stops, often at its first step in the second functional, once it is predicted to gain under 4 meV more in the first or 8 meV in the second, and that gain is counted. One that runs out of steps may have up to 50 meV left. The size correction (after Kumagai and Oba) uses a static permittivity of 5.3 to 14.0 by axis.", "Where W has a partly filled d or f shell, its levels are less sure, since r²SCAN misplaces such a shell.", "An electron that might trap itself beside it wasn't sought. Only the nearest neighbours are listed, so longer bonds may be left out.", "The remaining notes are on the crystal's structure and ground state.", "The gap in r²SCAN+rVV10 is typically 20 to 30% too narrow, by our tests."], "caution": "The crystal's structure or ground state is in some doubt; see the notes after the results.", "values": {"host_band_gap_eV": 1.53, "stable_charges": [0], "transition_levels": [], "formation_energy_with_fermi_level_at_valence_band_top_eV": {"0": 0.04}, "formation_energy_with_fermi_level_in_mid_gap_eV": 0.04, "growth_for_these_energies": {"favours_the_defect": "most", "chemical_potentials_from_elements_at_0_K_eV": {"W": 0.0, "Mo": -0.23}, "in_equilibrium_with": ["solid WS₂ from the Materials Project"]}}, "structure": {"cell": {"a": 3.179, "b": 12.642, "c": 5.488}, "sites": [["W", "2a", 0, 0, 0], ["Mo", "2b", 0.5, 0, 0.4978], ["S", "4d", 0, 0.1233, 0.3319], ["S", "4e", 0.5, 0.1231, 0.8329]], "relaxed_in": "r²SCAN+rVV10", "starting_structure": "a calculated one from the Open Quantum Materials Database"}, "ground_state": {"method": "r²SCAN+rVV10", "program": "our DFT code", "energy_above_hull_meV_per_atom": 3, "magnetic_order": "none"}, "notes_on_the_results": {"notes": ["Aligned by the mean electrostatic potential, HSE06's valence-band top lies 0.26 eV below r²SCAN+rVV10's, and its conduction-band bottom 0.14 eV above r²SCAN+rVV10's, whose gap is 1.13 eV with the supercell's settings. These values leave out spin–orbit coupling, which narrows the ground state's gap by 0.04 eV. Unless it is said below, a deep level stays put while those edges move, so its depth changes by that edge's shift.", "The defect is neutral at every Fermi level, with no level in the gap.", "At a charge of 0, it has 6 S at 2.41 Å, where Mo had 6 S at 2.41 Å.", "These energies put the crystal 3 meV per atom above its competing phases of other formulas, which is within the functional's error, so it is taken as level with them, which narrows the chemical potentials' range or fixes them.", "The remaining notes are on the crystal's structure and ground state.", "The crystal's relaxation moved far from the starting structure."]}, "run_times": {"this_property": ["Our DFT code, r²SCAN single point, 2 runs (6 atoms): 4 s (105 k-points) and 7 s (324 k-points) on 4 vCPUs (AMD EPYC).", "Our DFT code, r²SCAN single point with band energies, 4 runs (6 atoms): from 5 s (105 k-points, bands at 39 k-points) to 9 s (243 k-points, bands at 4 k-points) on 4 vCPUs (AMD EPYC), summing to 31 s.", "Our DFT code, HSE06 single point with band energies (6 atoms, 150 k-points, bands at 4 k-points): 50 s on 16 vCPUs (AMD EPYC).", "Our DFT code, r²SCAN DFPT Γ-point phonons, permittivity and Born charges with their ground state (6 atoms, 168 k-points, further k-points of its own for the field's response): 18 s on 16 vCPUs (AMD EPYC).", "pydefect, finite-size charge corrections, 11 runs: 2 to 4 s each on 4 vCPUs (AMD EPYC), summing to 30 s.", "Its runs, timed or not, include those on the perfect crystal, and any on an element, but not those behind its hull of competing phases."]}}